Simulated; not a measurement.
{"formula": "Ti4TaNi5Sn5", "space_group": "R3m", "property": "Mössbauer parameters", "of": {"nucleus": "119Sn"}, "method": {"name": "r²SCAN", "program": "dft", "known_error": "In our tests its isomer shifts missed 27 measured ones by 0.12 mm/s on average, and its splittings were typically a quarter off, and too large for tin(II)."}, "notes": ["The parameters are for atoms at rest. Velocities are for the γ ray of 23.87 keV. The splitting has the sign of eQVzz, for the excited level's tabulated quadrupole moment Q of −132 mb (Stone, IAEA, INDC(NDS)-0833, 2021). A site's number counts its element's sites in the structure's order.", "The isomer shift is against CaSnO₃ or SnO₂, from the density at the nucleus by a straight line that is fitted to the measured shifts of 27 sites. How well it ranks similar crystals hasn't been tested.", "Spin–orbit coupling is left out, which can move the gradients at and beside Ta and Sn. In our tests it moved some heavy elements' by next to nothing, and Bi's in Bi₂Se₃ by over half."], "values": {"sites": {"Sn1": {"isomer_shift_mm_per_s": 1.5, "quadrupole_splitting_mm_per_s": -0.01, "Vzz_1e21_V_per_m2": 0.179, "asymmetry": 0, "Vzz_axis": "along c (towards a neighbouring Ni)"}, "Sn2": {"isomer_shift_mm_per_s": 1.44, "quadrupole_splitting_mm_per_s": -0.25, "Vzz_1e21_V_per_m2": 2.96, "asymmetry": 0, "Vzz_axis": "along c (towards a neighbouring Ni)"}, "Sn3": {"isomer_shift_mm_per_s": 1.5, "quadrupole_splitting_mm_per_s": 0.07, "Vzz_1e21_V_per_m2": -0.84, "asymmetry": 0, "Vzz_axis": "along c (towards a neighbouring Ni)"}, "Sn4": {"isomer_shift_mm_per_s": 1.5, "quadrupole_splitting_mm_per_s": -0.1, "Vzz_1e21_V_per_m2": 1.19, "asymmetry": 0, "Vzz_axis": "along c (towards a neighbouring Ni)"}, "Sn5": {"isomer_shift_mm_per_s": 1.44, "quadrupole_splitting_mm_per_s": 0.28, "Vzz_1e21_V_per_m2": -3.33, "asymmetry": 0, "Vzz_axis": "along c (towards a neighbouring Ni)"}}, "mean_isomer_shift_mm_per_s": 1.48}, "structure": {"cell": {"a": 4.182, "c": 51.255}, "sites": [["Ti", "3a", 0, 0, 0], ["Ti", "3a", 0, 0, 0.1986], ["Ti", "3a", 0, 0, 0.3993], ["Ti", "3a", 0, 0, 0.799], ["Ta", "3a", 0, 0, 0.5997], ["Ni", "3a", 0, 0, 0.0492], ["Ni", "3a", 0, 0, 0.2501], ["Ni", "3a", 0, 0, 0.4491], ["Ni", "3a", 0, 0, 0.6492], ["Ni", "3a", 0, 0, 0.8491], ["Sn", "3a", 0, 0, 0.0992], ["Sn", "3a", 0, 0, 0.3005], ["Sn", "3a", 0, 0, 0.4989], ["Sn", "3a", 0, 0, 0.6995], ["Sn", "3a", 0, 0, 0.8986]], "relaxed_in": "r²SCAN", "starting_structure": "a guess, made by putting other elements into another crystal's structure, and relaxing or resizing it with learned potentials"}, "ground_state": {"method": "r²SCAN", "program": "dft", "energy_above_hull_meV_per_atom": 14, "magnetic_order": "none"}, "notes_on_the_results": {"notes": ["By Löwdin's projections, Sn2's valence shell holds 1.38 s and 3.27 p electrons, of which the p orbital along the axis of Vzz holds 1.08 electrons, and the two across it 1.10 each on average; Sn4's valence shell holds 1.42 s and 3.34 p electrons, of which the p orbital along the axis of Vzz holds 1.11 electrons, and the two across it 1.11 each on average; Sn5's valence shell holds 1.39 s and 3.28 p electrons, of which the p orbital along the axis of Vzz holds 1.11 electrons, and the two across it 1.09 each on average. These counts move charge from anions to cations, so they compare only between sites with like neighbours, and to about 0.03 electron. In our tests an imbalance of under 0.2 electron followed the gradient poorly. In a few test crystals an s electron was worth about +3.6 mm/s of shift, and a p electron −0.4.", "The remaining notes are on the crystal's structure and ground state.", "The ground state's Fermi level lies about 0.4 eV above a gap of about 0.4 eV, with 1 electron between them for every 15 atoms."]}, "run_times": {"this_property": ["r²SCAN single point with electric field gradients (15 atoms, 675 k-points): 39 s on 16 vCPUs (AMD EPYC).", "r²SCAN single point with electric field gradients (15 atoms, 361 k-points): 89 s on 4 vCPUs (AMD EPYC).", "r²SCAN single point (15 atoms, 361 k-points): 1.9 min on 4 vCPUs (AMD EPYC).", "Together these used 24 vCPU-minutes."]}}